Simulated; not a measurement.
{"layers_of": "Cp", "formula": "C5H5", "series": "Only the coverage changes.", "abbreviations": {"Cp": "cyclopentadienyl, C5H5"}, "face": "ScSi(010)", "about": "Part of a network of reactions for the thermal atomic layer deposition of ScSi on itself. The slab was cut from the crystal at rev-vdW-DF2's lattice (a = 3.975, b = 9.870, c = 3.658 Å), and is 7.6 Å thick, with its lowest 50% of atoms held and Sc and Si outermost. In rev-vdW-DF2 it had the lowest surface energy of 26 endings of 9 low-index faces that aren't polar, each in its smallest cell, at chemical potentials midway between those of the film's equilibria with its two neighbouring solids. In rev-vdW-DF2's tests of this slab with Cl, CO and an adatom, a finer k-mesh than the energies' moved an energy of adsorption by up to 0.01 eV (0.6%), a wider cell (where the site was the same) by 0.007 eV (0.3%), and more held layers by 0.02 eV (1.1%), where the percentages are of those energies' mean size. Its low work function can bring the program's warning of density in the vacuum, but 7.5 Å more vacuum moved the energies of HN(CH₃)₂, CH₃ and Br by at most 0.001 eV (0.1% of their binding).", "method": "Plane-wave PAW DFT in our DFT code. rev-vdW-DF2 made the structures and vibrations, from starts that learned potentials proposed, and r²SCAN+rVV10, optB88-vdW and RPBE are single points on those structures. optB88-vdW is close kin to rev-vdW-DF2, so their agreement shows little. RPBE has no dispersion, so it binds large fragments too weakly, to the slab and to each other. A star marks what is adsorbed. Energies are electronic, with no zero-point energy unless they say so. PET-MAD ran with D3 dispersion. The slab is Sc44Si44, with its lowest 44 atoms held, in a cell of 1.60 nm² by 27.5 Å, with a dipole correction. Its k-mesh is 2×2 shifted for structures and 2×2 shifted for energies, which are extrapolated from a Gaussian smearing of 0.2 eV. Each energy had a search for lower electronic states. rev-vdW-DF2's also tested for a magnet, and the other methods have spin only where it found one. Each layer is the lowest that was found with every copy whole and touching the slab, and with no atom of the slab over about 1.8 Å from its site. It has to repeat with the cell, so an order that doesn't fit is missed. Copies may not come within bonding distance, of about 1.25 single bonds, except by metal, Si or B atoms, or as bare P. Nothing here tests a layer against breaking up, or against a compound of the film. The cell holds only a few copies, and some counts can't pack evenly in it. So where the binding jumps, and by how much, depends on the cell as well as on the ligand. ", "known_errors": ["Against 9 binding energies of H, O and small molecules on Ru, Rh and Ir, derived from measurements, the mean absolute error was 0.33 eV (29% of the mean size) in rev-vdW-DF2, 0.49 (43%) in r²SCAN+rVV10, 0.33 (29%) in optB88-vdW and 0.29 (25%) in RPBE. In rev-vdW-DF2, all of them were too strong. RPBE's error is mostly that of NH₃ and two alkanes, which it binds too weakly or not at all. In rev-vdW-DF2, 7 differences between them of over 0.2 eV (0.61 on average) were 25% off, and 100% had the right sign. So rev-vdW-DF2 missed our pass mark (0.2 eV and 25%, with differences under 50% off and 85% right in sign). Trends between faces are barely tested. No measured case had a halogen, a precursor or a large ligand, or was on Mo or a compound.", "Against the 7 densest layers seen in vacuum on Ru and Rh, the mean absolute error was 0.10 of a layer (17% of the mean size) in rev-vdW-DF2, 0.14 (23%) in r²SCAN+rVV10, 0.10 (17%) in optB88-vdW and 0.08 (14%) in RPBE. Ours end where one more molecule binds by under 30 kT, partly at assumed temperatures, and Cl's and Br's were 56% and 31% too dense in rev-vdW-DF2, though slow sticking may limit the measured ones. Against 2 measured falls of binding with coverage on Ru, the mean absolute error was 0.18 eV (41% of the mean size) in rev-vdW-DF2, 0.15 (34%) in r²SCAN+rVV10, 0.18 (40%) in optB88-vdW and 0.07 (16%) in RPBE. So rev-vdW-DF2 met our pass mark (20% in the layers, and 0.2 eV and 50% in the falls). No measured case was of a large ligand, or on Mo or a compound.", "For 42 random fragments and faces, a search twice as long from another seed differed by 0.010 eV a copy on average over 216 counts (4% of their mean change with coverage), and 0.24 at worst, where no atom of the slab had moved by over 0.8 Å. Where one had, it was 0.037 eV a copy on average over 69 counts (11% of their mean change with coverage), and 0.23 at worst.", "In 54 random cases with no spin in the narrower cells, VASP's r²SCAN+rVV10 gave the changes in a copy's mean energy with coverage within 0.011 eV of this program's on average (2.4% of their mean size), and 0.05 eV at worst."], "search": "At each count the learned potential PET-MAD began 48 to 96 relaxations, of ordered and random arrangements and of changes to the lowest. Another learned potential also ranked the lowest, with short anneals. DFT relaxed up to 5 of each count, and a lower one may exist.", "reaction": "5 CH4(g) → (Cp)* + 7.5 H2(g)", "how_to_read": "A further copy's energy is the mean for those added since the row before. Structures have z from the clean slab's highest atom, and leave out H. Distances between copies leave out H.", "clean_face_in_rev-vdW-DF2": {"sides_Å": [[13.55, 0.0], [-4.03, 11.8]], "repeats_of_its_smallest_cell": 11, "work_function_eV": 2.94, "highest_atoms_Å": "Si 5.81 9.12 -2.07; Si 8.15 5.90 -2.07; Si 10.48 2.68 -2.07; Si 0.52 10.20 -2.07; Si 2.85 6.98 -2.07; Si 5.18 3.76 -2.07; Si 7.52 0.54 -2.07; Si -2.44 8.05 -2.07; Si -0.11 4.83 -2.07; Si 2.22 1.61 -2.07; Si 8.78 11.27 -2.07; Si 4.33 8.05 -0.40; Si 6.67 4.83 -0.40; Si 9.00 1.61 -0.40; Si -0.96 9.12 -0.40; Si 1.37 5.90 -0.40; Si 3.70 2.68 -0.40; Si 2.00 11.27 -0.40; Si 9.63 6.98 -0.40; Si 11.96 3.76 -0.40; Si 0.74 0.54 -0.40; Si 7.30 10.19 -0.40; Sc 6.98 7.51 0.00; Sc 9.31 4.29 0.00; Sc 11.65 1.07 0.00; Sc 1.69 8.59 0.00; Sc 4.02 5.37 0.00; Sc 6.35 2.15 0.00; Sc 4.65 10.73 0.00; Sc -1.28 6.44 0.00; Sc 1.06 3.22 0.00; Sc 3.39 0.00 0.00; Sc 9.94 9.66 0.00"}, "layers": [{"copies": 1, "per_nm²": 0.6, "each_further_copy_eV": {"rev-vdW-DF2": 3.98, "r²SCAN+rVV10": 4.65, "optB88-vdW": 3.87, "RPBE": 5.33, "range": "1.46 eV, 33% of their mean size (0.78 eV without RPBE)", "signs": "agree"}, "in_rev-vdW-DF2": {"copies_by_their_bonds": {"C to 1 Sc (×5)": 1}, "bonds_to_the_slab_Å": {"C–Sc": "2.52 to 2.58"}, "mean_bader_charge_e": -0.72, "work_function_eV": 3.17, "largest_move_of_a_slab_atom_Å": 0.39, "structure_Å": "C 8.17 4.47 2.69; C 8.82 3.21 2.64; C 10.22 3.44 2.58; C 10.43 4.84 2.57; C 9.17 5.48 2.64"}}, {"copies": 3, "per_nm²": 1.9, "each_further_copy_eV": {"rev-vdW-DF2": 4.02, "r²SCAN+rVV10": 4.69, "optB88-vdW": 3.89, "RPBE": 5.48, "range": "1.59 eV, 35% of their mean size (0.80 eV without RPBE)", "signs": "agree"}, "mean_of_all_copies_eV": {"rev-vdW-DF2": 4.0, "r²SCAN+rVV10": 4.68, "optB88-vdW": 3.89, "RPBE": 5.43}, "in_rev-vdW-DF2": {"copies_by_their_bonds": {"C to 1 Sc (×5)": 3}, "bonds_to_the_slab_Å": {"C–Sc": "2.50 to 2.59"}, "to_the_nearest_other_copy_Å": "3.62 to 3.63", "mean_bader_charge_e": -0.7, "work_function_eV": 3.54, "largest_move_of_a_slab_atom_Å": 0.4, "structure_Å": "C 5.10 5.80 2.64; C 4.61 4.46 2.63; C 3.19 4.52 2.62; C 2.81 5.88 2.64; C 3.98 6.67 2.65; C -1.77 12.30 2.62; C -1.78 10.88 2.49; C -0.43 10.43 2.56; C 0.40 11.57 2.71; C -0.43 12.72 2.75; C 9.33 3.20 2.71; C 8.36 4.23 2.72; C 9.03 5.47 2.61; C 10.43 5.20 2.50; C 10.60 3.79 2.58"}}, {"copies": 4, "per_nm²": 2.5, "each_further_copy_eV": {"rev-vdW-DF2": 4.07, "r²SCAN+rVV10": 4.72, "optB88-vdW": 3.92, "RPBE": 5.78, "range": "1.86 eV, 40% of their mean size (0.80 eV without RPBE)", "signs": "agree"}, "mean_of_all_copies_eV": {"rev-vdW-DF2": 4.02, "r²SCAN+rVV10": 4.69, "optB88-vdW": 3.89, "RPBE": 5.52}, "in_rev-vdW-DF2": {"copies_by_their_bonds": {"C to 1 Sc (×5)": 4}, "bonds_to_the_slab_Å": {"C–Sc": "2.50 to 2.60"}, "to_the_nearest_other_copy_Å": "3.47 to 3.48", "mean_bader_charge_e": -0.69, "work_function_eV": 3.69, "largest_move_of_a_slab_atom_Å": 0.41, "structure_Å": "C 6.28 6.38 2.61; C 5.59 7.62 2.62; C 6.54 8.66 2.63; C 7.84 8.07 2.65; C 7.68 6.66 2.63; C 10.99 1.96 2.64; C 12.39 2.24 2.59; C 13.08 1.01 2.61; C 12.13 -0.04 2.65; C 10.83 0.55 2.67; C -0.20 5.80 2.59; C -1.60 5.68 2.76; C -2.16 6.98 2.75; C -1.12 7.91 2.59; C 0.10 7.19 2.47; C 6.20 0.71 2.60; C 5.00 1.44 2.48; C 5.32 2.83 2.58; C 6.72 2.94 2.74; C 7.26 1.62 2.74"}}, {"copies": 5, "per_nm²": 3.1, "each_further_copy_eV": {"rev-vdW-DF2": 4.84, "r²SCAN+rVV10": 5.43, "optB88-vdW": 4.67, "RPBE": 6.92, "range": "2.25 eV, 41% of their mean size (0.76 eV without RPBE)", "signs": "agree"}, "mean_of_all_copies_eV": {"rev-vdW-DF2": 4.18, "r²SCAN+rVV10": 4.83, "optB88-vdW": 4.05, "RPBE": 5.8}, "in_rev-vdW-DF2": {"copies_by_their_bonds": {"C to 1 Sc (×5)": 3, "C to 1 Sc (×3)": 2}, "bonds_to_the_slab_Å": {"C–Sc": "2.51 to 2.81"}, "to_the_nearest_other_copy_Å": "3.21 to 3.38", "mean_bader_charge_e": -0.69, "work_function_eV": 3.88, "largest_move_of_a_slab_atom_Å": 0.43, "structure_Å": "C 0.18 2.58 2.67; C 1.58 2.38 2.75; C 2.21 3.65 2.71; C 1.20 4.64 2.62; C -0.05 3.98 2.60; C 3.96 9.06 2.38; C 5.34 8.74 2.39; C 5.46 7.32 2.40; C 4.14 6.77 2.39; C 3.22 7.85 2.38; C 11.00 9.55 2.71; C 10.20 10.72 2.71; C 8.85 10.34 2.61; C 8.81 8.92 2.54; C 10.14 8.44 2.62; C 8.85 5.36 2.68; C 8.01 4.22 2.64; C 8.84 3.06 2.63; C 10.19 3.49 2.66; C 10.19 4.91 2.68; C 1.35 11.09 3.10; C 0.19 11.74 2.59; C 0.53 13.08 2.31; C 1.91 13.25 2.60; C 2.39 12.02 3.12"}}, {"copies": 6, "per_nm²": 3.8, "each_further_copy_eV": {"rev-vdW-DF2": 5.62, "r²SCAN+rVV10": 6.26, "optB88-vdW": 5.48, "RPBE": 7.52, "range": "2.04 eV, 33% of their mean size (0.78 eV without RPBE)", "signs": "agree"}, "mean_of_all_copies_eV": {"rev-vdW-DF2": 4.42, "r²SCAN+rVV10": 5.07, "optB88-vdW": 4.29, "RPBE": 6.09}, "in_rev-vdW-DF2": {"copies_by_their_bonds": {"C to 1 Sc (×5)": 4, "C to 1 Sc (×2); H to 1 Sc (×2)": 2}, "bonds_to_the_slab_Å": {"C–Sc": "2.44 to 2.59", "H–Sc": "2.24 to 2.29"}, "to_the_nearest_other_copy_Å": "3.14 to 3.18", "mean_bader_charge_e": -0.66, "work_function_eV": 4.09, "largest_move_of_a_slab_atom_Å": 0.42, "structure_Å": "C 8.51 3.98 3.66; C 8.59 3.25 2.45; C 7.43 2.37 2.41; C 6.69 2.61 3.60; C 7.33 3.62 4.33; C -2.30 5.65 2.41; C -0.96 5.18 2.42; C -0.11 6.28 2.60; C -0.91 7.43 2.72; C -2.27 7.05 2.61; C 11.40 -0.27 2.62; C 10.68 0.93 2.79; C 11.60 2.00 2.76; C 12.89 1.46 2.54; C 12.77 0.05 2.47; C 4.92 -0.05 2.52; C 4.31 -1.31 2.40; C 2.90 -1.13 2.56; C 2.67 0.25 2.77; C 3.92 0.92 2.73; C 6.51 6.22 2.48; C 5.49 7.20 2.38; C 6.09 8.47 2.47; C 7.49 8.29 2.62; C 7.74 6.90 2.62; C 2.28 3.58 2.46; C 1.59 3.82 3.67; C 2.29 4.80 4.40; C 3.45 5.13 3.69; C 3.47 4.41 2.47"}}, {"copies": 7, "per_nm²": 4.4, "each_further_copy_eV": {"rev-vdW-DF2": 5.34, "r²SCAN+rVV10": 6.01, "optB88-vdW": 5.16, "RPBE": 7.4, "range": "2.24 eV, 37% of their mean size (0.85 eV without RPBE)", "signs": "agree"}, "mean_of_all_copies_eV": {"rev-vdW-DF2": 4.55, "r²SCAN+rVV10": 5.21, "optB88-vdW": 4.41, "RPBE": 6.27}, "in_rev-vdW-DF2": {"copies_by_their_bonds": {"C to 1 Sc (×5)": 4, "C to 1 Sc (×2); H to 1 Sc (×2)": 2, "C to 1 Sc (×2); H to 1 Sc": 1}, "bonds_to_the_slab_Å": {"C–Sc": "2.45 to 2.58", "H–Sc": "2.14 to 2.28"}, "to_the_nearest_other_copy_Å": "3.08 to 3.15", "mean_bader_charge_e": -0.66, "work_function_eV": 4.21, "largest_move_of_a_slab_atom_Å": 0.4, "structure_Å": "C 8.57 3.86 3.70; C 8.61 3.19 2.46; C 7.42 2.34 2.40; C 6.70 2.55 3.61; C 7.39 3.50 4.37; C -2.20 5.58 2.45; C -0.85 5.14 2.41; C -0.01 6.27 2.57; C -0.84 7.40 2.72; C -2.19 6.99 2.65; C 11.47 -0.29 2.55; C 10.72 0.89 2.75; C 11.62 1.98 2.74; C 12.92 1.48 2.51; C 12.83 0.06 2.41; C 3.69 9.57 2.21; C 3.66 10.44 3.35; C 2.76 9.92 4.28; C 2.26 8.69 3.80; C 2.80 8.46 2.52; C 4.83 0.00 2.43; C 4.19 -1.25 2.31; C 2.80 -1.06 2.51; C 2.59 0.32 2.75; C 3.84 0.97 2.70; C 6.80 6.08 2.45; C 5.85 7.11 2.60; C 6.53 8.33 2.76; C 7.92 8.08 2.66; C 8.08 6.68 2.48; C 2.32 3.63 2.43; C 1.67 3.84 3.67; C 2.41 4.75 4.43; C 3.57 5.08 3.73; C 3.55 4.42 2.47"}}, {"copies": 8, "per_nm²": 5.0, "each_further_copy_eV": {"rev-vdW-DF2": 8.34, "r²SCAN+rVV10": 9.13, "optB88-vdW": 8.2, "RPBE": 10.24, "range": "2.04 eV, 23% of their mean size (0.93 eV without RPBE)", "signs": "agree"}, "mean_of_all_copies_eV": {"rev-vdW-DF2": 5.03, "r²SCAN+rVV10": 5.7, "optB88-vdW": 4.89, "RPBE": 6.77}, "in_rev-vdW-DF2": {"copies_by_their_bonds": {"C to 1 Sc (×2); H to 1 Sc": 3, "C to 1 Sc (×5)": 2, "C to 1 Sc; H to 1 Sc": 1, "C to 1 Sc (×4); C to 2 Sc; H to 1 Sc": 1, "C to 1 Sc (×2); H to 1 Sc (×2)": 1}, "bonds_to_the_slab_Å": {"C–Sc": "2.34 to 2.68", "H–Sc": "2.12 to 2.27"}, "to_the_nearest_other_copy_Å": "2.93 to 3.11", "mean_bader_charge_e": -0.63, "work_function_eV": 4.59, "largest_move_of_a_slab_atom_Å": 0.51, "structure_Å": "C 8.99 3.84 3.65; C 8.93 3.18 2.40; C 7.81 2.25 2.48; C 7.23 2.40 3.76; C 7.94 3.39 4.46; C -1.64 5.25 2.43; C -0.24 5.26 2.17; C 0.21 6.61 2.27; C -0.90 7.41 2.55; C -2.05 6.59 2.65; C 11.98 1.36 2.46; C 11.38 1.80 3.67; C 12.30 2.58 4.38; C 13.51 2.59 3.67; C 13.36 1.85 2.47; C 4.05 9.73 2.29; C 4.03 10.59 3.42; C 2.94 10.23 4.23; C 2.30 9.13 3.66; C 2.94 8.80 2.44; C 10.69 9.73 2.76; C 10.72 9.24 4.09; C 9.59 9.74 4.76; C 8.86 10.56 3.88; C 9.54 10.57 2.65; C 5.06 0.12 2.45; C 3.91 -0.58 2.85; C 2.83 0.35 2.94; C 3.29 1.60 2.54; C 4.68 1.47 2.21; C 6.86 5.98 2.44; C 6.05 7.12 2.68; C 6.89 8.26 2.69; C 8.21 7.82 2.43; C 8.18 6.42 2.26; C 2.85 5.04 2.54; C 2.42 5.27 3.88; C 3.48 4.95 4.74; C 4.58 4.54 3.97; C 4.21 4.60 2.62"}}, {"copies": 9, "per_nm²": 5.6, "each_further_copy_eV": {"rev-vdW-DF2": 7.79, "r²SCAN+rVV10": 8.51, "optB88-vdW": 7.74, "RPBE": 10.45, "range": "2.71 eV, 31% of their mean size (0.77 eV without RPBE)", "signs": "agree"}, "mean_of_all_copies_eV": {"rev-vdW-DF2": 5.33, "r²SCAN+rVV10": 6.01, "optB88-vdW": 5.2, "RPBE": 7.18}, "in_rev-vdW-DF2": {"copies_by_their_bonds": {"C to 1 Sc (×2); H to 1 Sc (×2)": 4, "C to 1 Sc (×2); H to 1 Sc": 2, "C to 1 Sc (×5); H to 1 Sc": 1, "C to 1 Sc (×5)": 1, "C to 1 Sc (×4); C to 2 Sc; H to 1 Sc": 1}, "bonds_to_the_slab_Å": {"C–Sc": "2.35 to 2.72", "H–Sc": "2.08 to 2.29"}, "to_the_nearest_other_copy_Å": "2.91 to 3.13", "mean_bader_charge_e": -0.61, "work_function_eV": 4.64, "largest_move_of_a_slab_atom_Å": 0.54, "structure_Å": "C 8.69 3.89 3.56; C 8.61 3.17 2.34; C 7.49 2.25 2.46; C 6.94 2.45 3.75; C 7.65 3.48 4.40; C -2.13 4.90 2.10; C -0.71 4.88 2.12; C -0.26 6.18 2.42; C -1.39 7.02 2.52; C -2.55 6.21 2.37; C 11.51 1.64 2.60; C 11.31 2.18 3.88; C 12.57 2.50 4.43; C 13.56 2.11 3.52; C 12.93 1.61 2.34; C 5.30 11.05 2.55; C 5.67 11.26 3.90; C 4.54 11.17 4.71; C 3.43 10.86 3.90; C 3.88 10.77 2.57; C 9.93 9.10 2.70; C 10.34 8.94 4.04; C 9.81 10.00 4.79; C 9.06 10.82 3.94; C 9.11 10.28 2.64; C 4.57 -0.14 2.47; C 3.33 -0.81 2.60; C 2.30 0.15 2.51; C 2.89 1.40 2.30; C 4.30 1.22 2.26; C 6.53 5.90 2.49; C 5.37 6.68 2.27; C 5.66 8.02 2.63; C 7.01 8.08 3.01; C 7.55 6.78 2.90; C 2.34 4.45 2.42; C 1.87 4.49 3.77; C 2.92 4.21 4.63; C 4.10 4.07 3.87; C 3.78 4.25 2.52; C 1.27 8.76 2.67; C 0.82 8.66 4.00; C 1.72 7.85 4.71; C 2.74 7.45 3.84; C 2.47 7.99 2.56"}}, {"copies": 10, "per_nm²": 6.3, "each_further_copy_eV": {"rev-vdW-DF2": 11.6, "r²SCAN+rVV10": 12.67, "optB88-vdW": 11.27, "RPBE": 13.04, "range": "1.77 eV, 15% of their mean size (1.40 eV without RPBE)", "signs": "agree"}, "mean_of_all_copies_eV": {"rev-vdW-DF2": 5.96, "r²SCAN+rVV10": 6.68, "optB88-vdW": 5.81, "RPBE": 7.77}, "in_rev-vdW-DF2": {"copies_by_their_bonds": {"C to 1 Sc (×2); H to 1 Sc": 4, "C to 1 Sc (×2); H to 1 Sc (×2)": 3, "C to 1 Sc; H to 1 Sc": 2, "C to 1 Sc (×2); C to 2 Sc": 1}, "bonds_to_the_slab_Å": {"C–Sc": "2.23 to 2.72", "H–Sc": "2.08 to 2.27"}, "to_the_nearest_other_copy_Å": "2.64 to 3.01", "mean_bader_charge_e": -0.47, "work_function_eV": 4.39, "largest_move_of_a_slab_atom_Å": 0.43, "structure_Å": "C 0.71 3.16 2.56; C 0.64 1.97 3.38; C 1.01 2.31 4.69; C 1.27 3.70 4.74; C 1.08 4.22 3.47; C 11.48 0.14 2.53; C 11.77 -0.52 3.75; C 11.81 0.44 4.76; C 11.52 1.69 4.21; C 11.28 1.53 2.82; C 4.64 9.82 2.54; C 5.06 9.42 3.83; C 5.13 10.55 4.64; C 4.77 11.68 3.88; C 4.44 11.23 2.58; C 0.71 8.21 2.65; C 0.61 7.64 3.95; C 1.41 8.40 4.82; C 2.01 9.43 4.09; C 1.58 9.33 2.74; C 10.76 5.95 1.85; C 9.70 5.20 2.45; C 10.27 4.42 3.46; C 11.66 4.65 3.50; C 11.97 5.57 2.50; C 6.21 1.65 2.57; C 6.25 1.19 3.89; C 6.88 2.18 4.68; C 7.26 3.23 3.85; C 6.85 2.93 2.51; C 3.41 -0.53 2.62; C 3.51 -0.94 4.00; C 3.52 0.20 4.80; C 3.42 1.32 3.96; C 3.32 0.86 2.60; C 10.86 8.96 2.68; C 11.02 8.26 3.91; C 10.74 9.15 4.96; C 10.43 10.40 4.41; C 10.50 10.29 2.98; C 6.51 7.07 2.25; C 6.63 6.21 3.35; C 7.57 6.74 4.24; C 8.05 7.94 3.69; C 7.41 8.18 2.46; C 3.52 5.56 2.41; C 3.90 4.32 3.04; C 4.20 4.59 4.37; C 3.95 5.96 4.62; C 3.51 6.55 3.44"}}, {"copies": 11, "per_nm²": 6.9, "each_further_copy_eV": {"rev-vdW-DF2": 8.34, "r²SCAN+rVV10": 9.15, "optB88-vdW": 8.19, "RPBE": 10.94, "range": "2.75 eV, 30% of their mean size (0.96 eV without RPBE)", "signs": "agree"}, "mean_of_all_copies_eV": {"rev-vdW-DF2": 6.18, "r²SCAN+rVV10": 6.9, "optB88-vdW": 6.03, "RPBE": 8.05}, "in_rev-vdW-DF2": {"copies_by_their_bonds": {"C to 1 Sc; H to 1 Sc": 6, "C to 1 Sc (×2); H to 1 Sc (×2)": 5}, "bonds_to_the_slab_Å": {"C–Sc": "2.30 to 2.56", "H–Sc": "2.10 to 2.22"}, "to_the_nearest_other_copy_Å": "2.53 to 2.66", "mean_bader_charge_e": -0.35, "work_function_eV": 3.8, "largest_move_of_a_slab_atom_Å": 0.29, "structure_Å": "C 0.51 3.06 2.32; C 0.67 2.08 3.34; C 1.00 2.72 4.54; C 1.02 4.10 4.30; C 0.66 4.32 2.95; C 11.42 0.30 2.67; C 11.67 -0.14 4.02; C 11.80 0.98 4.83; C 11.65 2.12 4.03; C 11.38 1.70 2.69; C 4.32 10.00 2.65; C 4.51 9.53 4.00; C 4.83 10.63 4.80; C 4.89 11.76 4.00; C 4.56 11.38 2.65; C 1.20 8.49 2.57; C 1.22 7.51 3.62; C 1.62 8.11 4.82; C 1.86 9.46 4.56; C 1.56 9.72 3.19; C -1.85 6.48 2.42; C -1.84 5.29 3.22; C -1.50 5.65 4.55; C -1.34 7.03 4.60; C -1.59 7.56 3.31; C 8.75 4.32 2.38; C 8.83 3.19 3.25; C 9.17 3.63 4.54; C 9.25 5.03 4.52; C 8.95 5.47 3.21; C 6.07 1.43 2.60; C 6.30 0.96 3.93; C 6.44 2.07 4.77; C 6.32 3.22 3.99; C 6.06 2.83 2.64; C 3.15 -0.74 2.67; C 3.37 -1.20 4.02; C 3.55 -0.06 4.83; C 3.48 1.07 4.02; C 3.21 0.66 2.68; C 9.55 8.97 2.69; C 9.69 8.47 4.04; C 10.06 9.53 4.86; C 10.21 10.67 4.08; C 9.88 10.32 2.71; C 6.41 7.53 2.40; C 6.36 6.38 3.24; C 6.74 6.75 4.55; C 6.99 8.13 4.56; C 6.75 8.63 3.25; C 3.43 5.40 2.36; C 3.50 4.23 3.18; C 3.83 4.62 4.49; C 3.92 6.01 4.53; C 3.64 6.51 3.24"}}], "denser_layers": "The search stopped once further copies bound over 3.5 eV more weakly than a lone one on PET-MAD. Beyond 7 in the cell further copies bind over 3.5 eV more weakly than a lone one in rev-vdW-DF2, so those rows are forced packings. A real layer may saturate well before that.", "unevenness": "In rev-vdW-DF2 these counts lie above patches of a thinner and a denser layer: 8 (0.27 eV a cell), 10 (1.63 eV a cell). Either the copies gather into islands, or the cell or the search missed a lower arrangement.", "lower_structures": ["In rev-vdW-DF2, with 10 in the cell, a start in which two copies came within bonding distance ended 6.26 eV a cell lower, so that layer is at best metastable.", "In rev-vdW-DF2, with 11 in the cell, a start in which two copies came within bonding distance ended 9.14 eV a cell lower, so that layer is at best metastable."], "whether_the_methods_agree_on_further_copies": {"margin_eV": 0.05, "on_each_member's_sign": {"agree": 10, "disagree": 0}, "on_each_pair's_order": {"agree": 40, "disagree": 1, "too_close_to_tell": 4}}, "run_times": ["a search for a fragment's layers with the learned potential PET-MAD (198 atoms): 9,757 s on 16 vCPUs (Intel Xeon).", "anneals by molecular dynamics, and relaxations with a learned potential, and not DFT, 10 runs (98 to 198 atoms): 75 to 170 s each on one shared H100.", "relaxations with a learned potential, and not DFT, 10 runs (98 to 198 atoms): 1 to 9 s each on one shared H100.", "rev-vdW-DF2 relaxation of a slab in our DFT code, 42 runs (88 to 198 atoms): 95 to 2,229 s each on 16 vCPUs (AMD EPYC, Intel Xeon).", "rev-vdW-DF2 single point on a slab in our DFT code, with a search for lower electronic states, 12 runs (88 to 198 atoms): 34 to 1,113 s each on 16 vCPUs (AMD EPYC, Intel Xeon).", "r²SCAN+rVV10 single point on a slab in our DFT code, with a search for lower electronic states, 11 runs (88 to 198 atoms): 141 to 458 s each on 16 vCPUs (AMD EPYC, Intel Xeon).", "optB88-vdW single point on a slab in our DFT code, with a search for lower electronic states, 11 runs (88 to 198 atoms): 49 to 121 s each on 16 vCPUs (AMD EPYC, Intel Xeon).", "RPBE single point on a slab in our DFT code, with a search for lower electronic states, 11 runs (88 to 198 atoms): 39 to 124 s each on 16 vCPUs (AMD EPYC, Intel Xeon)."]}